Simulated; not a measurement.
{"formula": "CsHgScSe3", "space_group": "Cmcm", "property": "Bader charges", "method": {"name": "r²SCAN+rVV10, with Bader's analysis of the density", "program": "our DFT code", "known_error": "In our tests on over 100 crystals, our DFT code's and VASP's mean charges of an element differed by 0.01 e in the median, and by about 0.3 e at most, in perchlorates, where our DFT code's match a calculation with all the electrons."}, "notes": ["Sites are numbered by element in the order of the structure's list, and are given only where an element's atoms differ by 0.05 e or more.", "A Bader charge is not an oxidation state: in a salt it's usually smaller, and in an alloy it also counts how the atoms share the space.", "Our own script averages the atoms' charges, and gives any maximum of the density on a bond between two like atoms of a non-metal or metalloid to those atoms.", "The values leave out spin–orbit coupling.", "The remaining notes are on the crystal's structure and ground state.", "The gap in r²SCAN+rVV10 is typically 20 to 30% too narrow, by our tests."], "structure": {"cell": {"a": 4.077, "b": 15.929, "c": 10.739}, "sites": [["Cs", "4c", 0, 0.2551, 0.25], ["Hg", "4c", 0, 0.5521, 0.25], ["Sc", "4a", 0, 0, 0], ["Se", "4c", 0, 0.9417, 0.25], ["Se", "8f", 0, 0.3838, 0.5308]], "relaxed_in": "r²SCAN+rVV10", "starting_structure": "a calculated one from the Alexandria database"}, "values": {"mean_charges_e": {"Cs": 0.8, "Hg": 0.24, "Sc": 1.83, "Se": -0.96}, "charges_of_unlike_sites_e": {"Se1": -0.93, "Se2": -0.98}, "mean_basin_volumes_Å3": {"Cs": 36.8, "Hg": 23.2, "Sc": 11.2, "Se": 34.4}}, "ground_state": {"method": "r²SCAN+rVV10", "program": "our DFT code", "energy_above_hull_meV_per_atom": 40, "magnetic_order": "none"}, "run_times": {"this_property": ["Our DFT code, r²SCAN+rVV10 single point with Bader charges (12 atoms, 120 k-points): 19 s on 4 vCPUs (AMD EPYC)."]}}